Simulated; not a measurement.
{"formula": "LaRhIn5", "space_group": "P4/mmm", "property": "phonon-limited electrical resistivity", "method": {"name": "Harmonic phonons and their coupling to the electrons by linear response in r²SCAN, without spin–orbit coupling, and then the Boltzmann equation, whose result our own script scales to the converged plasma energy", "program": "dft", "known_error": "In our tests it gave 0.35 to 1.6 times the measured resistivities of 37 compounds, and typically 0.85 times."}, "notes": ["The mesh of phonons stands for a supercell 12 Å wide. The electrons' smearing of 0.4 eV, with which the phonons were calculated, can hide a weak charge-density wave. For the sums over the Fermi surface, the phonons and their coupling were interpolated onto a much denser mesh.", "The resistivity that is given without an axis is the inverse of the conductivity's mean over directions, the mean free path is a mean too, and the plasma energy a root mean square.", "In our tests on 20 superconductors, λ in r²SCAN was typically 1.5 times the value inferred from experiment."], "caution": "Some of these results are doubtful; see the notes after them.", "values": {"resistivity_300K_microohm_cm": 14, "resistivity_by_axis_300K_microohm_cm": {"a": 12, "c": 19}, "resistivity_rise_300K_percent_per_K": 0.35, "resistivity_77K_microohm_cm": 2.8, "resistivity_of_8nm_wire_along_best_of_three_axes_300K_microohm_cm": 29, "current_weighted_mean_free_path_300K_nm": 14, "drude_lifetime_300K_fs": 15, "electronic_thermal_conductivity_by_wiedemann_franz_300K_W_per_m_K": 52, "plasma_energy_eV": 4.7, "plasma_energy_by_axis_eV": {"a": 5.0, "c": 4.0}, "root_mean_square_fermi_speed_1e6_m_per_s": 0.81, "states_of_both_spins_at_fermi_level_per_eV_per_atom": 0.32, "electron_phonon_coupling_lambda": 0.26, "transport_electron_phonon_coupling": 0.27, "phonon_energy_below_which_half_of_the_transport_coupling_lies_meV": 12, "phonon_energy_below_which_half_of_the_resistivity_at_77K_lies_meV": 10}, "structure": {"cell": {"a": 4.704, "c": 7.646}, "sites": [["La", "1a", 0, 0, 0], ["Rh", "1b", 0, 0, 0.5], ["In", "1c", 0.5, 0.5, 0], ["In", "4i", 0, 0.5, 0.3084]], "relaxed_in": "r²SCAN", "starting_structure": "a calculated one from the Materials Project"}, "ground_state": {"method": "r²SCAN", "program": "dft", "energy_above_hull_meV_per_atom": 0, "magnetic_order": "none"}, "notes_on_the_results": {"notes": ["In μΩ cm, the resistivity is 1207 times the transport coupling, λ_tr, over the square of the plasma energy in eV, times 0.98 for how fully 300 K excites the phonons, and times 0.99 for the rest: the current favours the states that scatter least, and the bands change within kT of the Fermi level. The rise with temperature and the value at 77 K are by Ziman's formula, which at 77 K lay 10 to 80% above the full Boltzmann equation in our tests.", "The wire is a square one along a, the best of three directions at right angles, whose walls scatter every electron diffusely. Wires in other directions may differ: in our two tests on cubic metals, they gave up to 7% more in NiAl, and about twice as much in ReO₃.", "The mean free path isn't scaled to the converged plasma energy, and its convergence with the mesh for the Fermi surface wasn't checked. With an eighth of the points on the mesh for the Fermi surface, the resistivity comes out within 1%, and the wire's differs by under 1%. The full mesh's density of states is within 3% of the converged one. The phonons' own mesh wasn't refined. At q = (0, 0, 0.5), q = (0.5, 0, 0.5) and q = (0.5, 0.5, 0.5) in the reciprocal axes of the cell that is given, where a distortion would double the primitive cell, the phonons are merely interpolated, so an instability there could be missed."]}, "run_times": {"this_property": ["r²SCAN single point, 2 runs (7 atoms): 6 s (75 k-points) and 11 s (512 k-points) on 4 vCPUs (AMD EPYC).", "r²SCAN relaxation (7 atoms, 216 k-points, 3 steps): 12 s on 4 vCPUs (AMD EPYC).", "r²SCAN DFPT electron–phonon coupling with its ground state, Boltzmann resistivity and Eliashberg equations (7 atoms, 216 k-points, 8-point q-mesh, 4,096-point fine k- and q-mesh): 28 min on 60 vCPUs (Intel Xeon).", "Together these used 28 vCPU-hours."]}}